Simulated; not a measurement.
{"formula": "LaRh4O8", "space_group": "R-3m", "property": "Bader charges", "method": {"name": "r²SCAN, with Bader's analysis of the density", "program": "our DFT code", "known_error": "In our tests on over 100 crystals, our DFT code's and VASP's mean charges of an element differed by 0.01 e in the median, and by about 0.3 e at most, in perchlorates, where our DFT code's match a calculation with all the electrons."}, "notes": ["Sites are numbered by element in the order of the structure's list, and are given only where an element's atoms differ by 0.05 e or more.", "A Bader charge is not an oxidation state: in a salt it's usually smaller, and in an alloy it also counts how the atoms share the space.", "Our own script averages the atoms' charges, and gives any maximum of the density on a bond between two like atoms of a non-metal or metalloid to those atoms.", "Electrons between the atoms, as in an electride, count as an atom's unless the density has a maximum there.", "The remaining notes are on the crystal's structure and ground state.", "Without a U, r²SCAN can turn an insulating oxide or halide with moments into a metal.", "r²SCAN can give a metal moments that are too large, or that the real one lacks, and can choose the wrong order."], "caution": "The crystal's structure or ground state is in some doubt; see the notes after the results.", "values": {"mean_charges_e": {"La": 2.2, "Rh": 1.39, "O": -0.97}, "charges_of_unlike_sites_e": {"Rh1": 1.46, "Rh2": 1.37, "O1": -0.89, "O2": -1.0}, "mean_basin_volumes_Å3": {"La": 20.1, "Rh": 12.1, "O": 13.3}}, "structure": {"cell": {"a": 6.156, "c": 16.311}, "sites": [["La", "3a", 0, 0, 0], ["Rh", "3b", 0, 0, 0.5], ["Rh", "9d", 0.5, 0, 0.5], ["O", "6c", 0, 0, 0.2228], ["O", "18h", 0.1664, 0.8336, 0.5626]], "relaxed_in": "r²SCAN", "starting_structure": "a calculated one from the Alexandria database"}, "ground_state": {"method": "r²SCAN", "program": "our DFT code", "energy_above_hull_meV_per_atom": 60, "magnetic_order": "ferromagnetic", "kind_of_order_is_decided_in_this_method": false}, "notes_on_the_results": {"notes": ["The remaining notes are on the crystal's structure and ground state.", "The magnetic order is undecided, since a rougher run with opposed spins, which are slight within the atomic spheres, ended near or below parallel spins and wasn't followed up.", "The ground state's Fermi level lies about 0.3 eV below a gap of about 1.5 eV, with 1 hole between them for every 13 atoms."]}, "run_times": {"this_property": ["Our DFT code, r²SCAN single point with Bader charges (13 atoms, 8×8×8 k-mesh, spin-polarised): 23 s on 16 vCPUs (AMD EPYC)."]}}